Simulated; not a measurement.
{"formula": "UFe2Ge2", "space_group": "I4/mmm", "property": "optical response and colour of a metal", "method": {"name": "r²SCAN", "program": "dft", "known_error": "In our tests on 21 metals, its reflectance near 633 nm missed the measured one by 4 percentage points in the median, but by 19 to 28 in copper, TiN and AuAl₂, and in an earlier test by 38 in VN."}, "notes": ["The spectrum is that of independent particles, without local fields or spin–orbit coupling. The free electrons' damping isn't calculated, but taken as 0.1 eV. The transitions between bands are smeared by 0.1 eV, and their lifetimes, which would smooth peaks and dips, are left out.", "A reflectance is a flat surface's at normal incidence, and the colour is that of its mirror reflection in daylight. They and ε are means over polarisations. The film is free-standing and has that mean ε, and the sunlight is AM1.5G. The sphere is far smaller than the wavelength, and a value for a range is a mean over photon energy.", "These are the figures of the magnetic order that is given, and can change much with that order. The plasma energy and colour can be far off if the moments are false. Correlation, which makes the electrons of a narrow f band heavier, is left out, so the real plasma energies are probably lower. r²SCAN misplaces the f levels of uranium, so the transitions from or to them are unreliable.", "The lowest plasmon is taken as the first energy at which ε₁ rises through zero with an ε₂ under 2, or under 5 if that zero is sharp. The strongest peak of energy loss can lie far higher. Over 8 eV ε₁ often grazes zero, so the plasmon can be many eV wide, and another zero could have counted. Its energy hasn't been tested against measurement.", "The remaining notes are on the crystal's structure and ground state.", "A partly filled 5f shell has several states in r²SCAN, and a calculation can end in one that is up to 0.1 eV per atom above the lowest, with another gap and another ranking of the magnetic orders. In our tests, r²SCAN's volumes for metals with moments on uranium ran from 4% too small to 7% too large.", "DFT can miss strong correlation in the 5f bands of uranium, so the real states at the Fermi level may be quite different.", "r²SCAN can give a metal moments that are too large, or that the real one lacks, and can choose the wrong order."], "caution": "The crystal's structure or ground state is in some doubt; see the notes after the results.", "structure": {"cell": {"a": 4.041, "c": 10.395}, "sites": [["U", "2a", 0, 0, 0], ["Fe", "4d", 0, 0.5, 0.25], ["Ge", "4e", 0, 0, 0.3816]], "relaxed_in": "r²SCAN", "starting_structure": "a calculated one from the Materials Project"}, "values": {"unscreened_plasma_energy_of_free_electrons_eV": 3.7, "least_unscreened_plasma_energy_over_polarisations_eV": 3.49, "polarisation_of_plasmon_and_onset": "along c", "lowest_plasmon_eV": 16.55, "interband_onset_eV": null, "reflectance_percent": {"450 nm": 41, "550 nm": 47, "633 nm": 48, "650 nm": 49}, "permittivity_at_633_nm": {"ε1": 1.5, "ε2": 16}, "interband_ε2": {"0.5 eV": 33, "0.75 eV": 38, "1 eV": 33, "1.25 eV": 25, "1.5 eV": 21, "2 eV": 16, "3 eV": 12, "5 eV": 8.9}, "colour_CIELAB": {"L*": 74, "a*": -1, "b*": 6, "C*": 6}, "sunlight_absorbed_by_an_opaque_piece_percent": 47, "daylight_through_a_10_nm_film_percent": 30, "width_of_hyperbolic_range_eV": 0.0, "absorption_of_a_small_sphere_in_water_um2_per_um3": {"400 to 700 nm": 17, "700 to 1350 nm": 6.2}, "mean_interband_ε2_from_800_to_2500_nm": 31}, "ground_state": {"method": "r²SCAN", "program": "dft", "energy_above_hull_meV_per_atom": 0, "magnetic_order": "ferrimagnetic"}, "notes_on_the_results": {"notes": ["The free electrons' plasma energy is 3.70 eV (3.5 across c and 4.1 along c). The plasmon is given for light polarised along c, where the crystal conducts best. That polarisation's ε₁ first rises through zero at 1.01 eV, but with an ε₂ of 34 that is too damped to count as a plasmon. The lowest zero that is sharp, or has little loss, is the plasmon at 16.55 eV.", "Up to 8 eV, the mean ε₂ of the transitions between bands has local peaks of 38 at 0.8 eV and 12 at 6.0 eV. For light polarised along c, the ε₂ of the transitions between bands is already over 1 at 0.3 eV, the lowest energy that is looked at, so no onset is given. A clear window, in which it stays under 1 just above the plasmon, is looked for only where the plasmon lies under 5 eV.", "At 633 nm, by axis, ε is 4.0 + 14i across c and −3.4 + 19i along c. Depending on the polarisation, it reflects 44% across c and 57% along c, a contrast of 13 points.", "The absorption of a small sphere of it in water has no strong, clear peak between 0.5 and 5 eV, but rises to 39 μm² per μm³ by 5 eV. The sphere's plasmon needs ε₁ near −3.5 and a small ε₂.", "From 1.50 eV to 2.66 eV, ε₁ is negative for one polarisation and positive for another, and that is the widest of several such stretches. But to count as hyperbolic it has to be larger in size than ε₂ in both, and no such range is 0.05 eV wide. Within that stretch it comes nearest at 2.36 eV, where ε is 3.5 + 14i across c and −3.3 + 14i along c.", "The remaining notes are on the crystal's structure and ground state.", "Learned potentials relaxed some other structures of this formula and put them higher, and DFT didn't calculate them, so one may still be lower.", "The ground state's moments on uranium are the spins alone, without the orbital moments that spin–orbit coupling brings. The real moments on uranium, and their order, may be quite different, and in many such metals they vanish."]}, "run_times": {"this_property": ["r²SCAN single point with independent-particle optics (5 atoms, 1,125 k-points, 48 empty bands, spin-polarised): 8.2 min on 4 vCPUs (AMD EPYC)."]}}